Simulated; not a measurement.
{"material": "amorphous SiO₂/largely crystalline HfO₂ with an oxide layer of 75% Ga and 25% Te", "family": "dipole layers between amorphous silica and largely crystalline hafnia", "design": {"dopant": "Te", "codopant": "Ga", "share": 75}, "added_cations_1e14_per_cm2": {"Ga": 5.44, "Te": 1.81}, "method": "Learned potentials made this structure. NEP89 quenched the two films, and PET-MAD relaxed them, and then, with every mass set to 25 u, melted the middle of the stack at 5000 K, held it at 3200 K for 4.5 ps, cooled it to 1400 K in 9 ps and then to 100 K, and relaxed it. r²SCAN at 500 eV (PAW, Γ point, dipole correction) then relaxed it for up to 12 steps, towards 0.12 eV/Å. Atoms tagged 0 stayed where the potentials put them, and those tagged 2 moved as one body. The undoped stacks' and crystalline oxides' values were calculated beforehand in the DFT code, with the same PAW files. A threshold shift is the vacuum step of a blank, which is the same stack with a layer of HfO₂, less this stack's.", "check_against_measurements": "This method missed its check: for six elements, differences between mean shifts were 0.32 V off, where 0.25 was allowed and predicting no change gives 0.44. That supports a large change's direction, and not its size. The other quantities are unchecked. No measured shift was compared for Ga. No measured shift was compared for Te.", "limits": "There is no silicon channel, gate metal or fixed charge, and the layer was put at the interface by hand. The potentials have no explicit long-range electrostatics. PET-MAD's energies favour large dipoles more than r²SCAN's do, so it probably exaggerates differences between layers. The slab's free faces can set its gap. The melt's height is fixed by an assumed volume for each oxide, which the added thickness mostly repeats.", "note": "This is one small glass. Its step scatters from glass to glass by 0.6 to 1.2 V, depending on the layer, so only the mean of many is a prediction. A state's shares are as the DFT code divides it among the atoms, and another division would give other shares.", "zero_of_the_shifts": "The blank only adds HfO₂ to HfO₂, which should shift nothing, yet its vacuum step lies 0.26 ± 0.05 V from that of the stack with no layer, for an unknown cause. So the zero of these shifts is unsure by about that much, and those from the blank were mostly more negative than the measured ones. This layer's mean shift is negative from the blank and positive from the stack with no layer, so the calculation doesn't show which way it moves a threshold.", "threshold_shift_of_all_cells_V": {"mean": -0.071, "standard_error": 0.067, "cells": 128, "mean_from_the_stack_with_no_layer": 0.193}, "r2SCAN": {"vacuum_step_hafnia_less_silica_eV": -0.147, "slab_gap_eV": 3.419, "highest_filled_state_shares": {"O": 0.95, "Si": 0.0, "Hf": 0.03, "Ga": 0.01, "Te": 0.0}, "lowest_empty_state_shares": {"O": 0.47, "Si": 0.04, "Hf": 0.0, "Ga": 0.03, "Te": 0.47}, "threshold_shift_V": -1.235, "largest_force_left_eV_per_angstrom": 0.088, "dopants": {"Ga": {"effective_coordination_number": 4.19, "oxygen_bond_angstrom": 1.869, "share_of_its_oxygens_on_Si": 0.25, "share_of_its_oxygens_on_Hf": 0.7}, "Te": {"effective_coordination_number": 3.17, "oxygen_bond_angstrom": 1.929, "share_of_its_oxygens_on_Si": 0.5, "share_of_its_oxygens_on_Hf": 0.38}}, "Si_O_Si_bridges": 43, "oxygens_on_one_Si": 10, "O_O_bonds": 0}, "structure_from_the_learned_potentials": {"cell_angstrom": [10.5, 10.5, 29.0], "elements": "O O O O O O O O Si O Si O O O Si O Si O O Si O Si O O Si Si Si O O O Si O O O Si O Si O O O Si O O O O O O O O Si Si Si Si O Si O O O O Si O O Si O Si O Si O O O Si Si Hf O O Hf Hf O O O O Hf O O O O O Hf O Hf O O O O Hf O O Hf O Hf O Hf O O O O O O Hf O O O O Hf Hf Hf O Hf O O Hf O O O Hf O Hf O O O Hf Hf O O Hf O Hf O O O Hf O Hf O Ga O O O O Te O O Ga Ga O Te O O O O Ga Ga O Ga O", "tags": "001010101101101100101000000111100101010101101000101000101111001110101011212122221212212111121121211212122211222212112122112122122122112111121211111111111111111111111", "positions_angstrom": [[5.346, 7.885, 5.55], [6.791, 5.822, 5.951], [9.159, 9.449, 9.644], [0.037, 2.566, 6.766], [5.19, 8.944, 12.099], [3.437, 4.273, 8.185], [6.757, 6.309, 12.344], [1.665, 0.792, 5.798], [3.718, 8.907, 11.336], [0.088, 10.374, 11.708], [1.586, 2.216, 6.56], [7.257, 5.014, 9.984], [10.466, 7.833, 11.343], [2.336, 8.826, 7.297], [7.998, 0.062, 9.44], [1.565, 3.375, 9.818], [7.77, 0.373, 6.399], [4.191, 5.452, 5.927], [4.811, 5.215, 10.945], [1.474, 7.513, 7.773], [5.462, 3.231, 12.52], [8.383, 5.905, 6.22], [7.542, 0.557, 7.995], [5.347, 9.317, 7.747], [9.937, 8.491, 6.01], [5.214, 8.133, 8.862], [2.143, 9.734, 5.936], [0.392, 3.53, 12.219], [6.608, 9.997, 10.103], [4.0, 8.706, 9.759], [1.506, 0.032, 12.521], [5.153, 6.782, 7.946], [8.458, 3.424, 8.086], [1.718, 3.513, 14.723], [2.932, 2.97, 9.0], [2.838, 10.241, 11.607], [5.375, 6.476, 6.349], [0.914, 0.415, 16.624], [8.534, 5.994, 7.846], [2.699, 7.709, 11.757], [9.028, 3.075, 6.588], [8.13, 9.096, 12.03], [9.792, 4.679, 9.947], [8.937, 9.77, 6.1], [1.347, 5.617, 11.224], [9.098, 7.178, 5.474], [3.725, 9.862, 5.495], [1.899, 6.135, 6.994], [8.504, 1.289, 10.396], [8.52, 4.809, 8.956], [6.605, 9.683, 11.722], [2.922, 4.879, 6.754], [5.168, 9.394, 6.118], [10.449, 7.977, 7.465], [6.675, 8.135, 16.014], [0.84, 8.941, 5.232], [6.194, 7.429, 10.025], [1.724, 1.513, 13.082], [1.373, 9.53, 13.774], [1.67, 3.121, 13.17], [6.382, 10.398, 5.685], [2.355, 1.893, 7.947], [1.402, 7.168, 10.928], [4.047, 2.768, 10.205], [9.588, 9.189, 11.213], [8.192, 1.866, 5.891], [4.276, 3.778, 11.525], [2.261, 3.598, 5.963], [1.635, 7.35, 9.347], [8.988, 4.465, 5.736], [0.616, 4.257, 10.781], [6.251, 6.009, 10.834], [3.914, 2.413, 23.343], [9.107, 0.314, 15.383], [2.625, 4.166, 23.713], [9.315, 1.456, 17.024], [1.249, 4.165, 22.244], [0.126, 9.415, 21.947], [7.906, 5.908, 21.753], [7.901, 9.41, 21.752], [3.958, 4.225, 16.468], [3.911, 9.413, 23.344], [9.225, 6.263, 18.233], [5.38, 5.914, 21.946], [5.065, 7.663, 23.764], [4.354, 6.499, 17.88], [2.653, 9.413, 21.761], [8.512, 5.136, 16.549], [6.531, 4.165, 20.166], [3.19, 2.337, 19.692], [6.828, 5.344, 17.854], [7.871, 7.662, 23.705], [1.868, 9.162, 18.619], [1.418, 1.247, 20.034], [1.248, 7.666, 22.245], [6.996, 7.612, 20.072], [2.62, 0.663, 23.715], [0.016, 2.731, 19.648], [0.238, 8.052, 16.396], [3.916, 5.913, 23.341], [9.138, 1.356, 19.072], [6.5, 4.164, 22.238], [7.403, 0.642, 17.542], [10.311, 7.666, 23.768], [5.067, 4.164, 23.766], [2.623, 7.666, 23.717], [8.027, 2.834, 12.748], [2.791, 2.237, 17.685], [9.159, 9.413, 23.336], [2.656, 5.917, 21.76], [0.129, 2.415, 21.947], [5.375, 9.415, 21.948], [1.488, 4.057, 20.108], [9.161, 2.414, 23.337], [2.75, 0.058, 17.444], [1.538, 4.103, 16.627], [5.062, 0.664, 23.768], [7.296, 2.413, 19.269], [7.869, 0.666, 23.701], [10.31, 0.664, 23.765], [7.798, 5.732, 19.626], [5.989, 2.111, 15.277], [7.872, 4.166, 23.714], [8.922, 3.935, 19.664], [6.492, 0.665, 22.236], [7.903, 2.422, 21.753], [0.168, 9.639, 15.33], [0.132, 5.916, 21.952], [10.314, 4.162, 23.767], [6.684, 0.66, 20.106], [1.246, 0.665, 22.243], [9.161, 5.912, 23.339], [7.87, 7.112, 15.454], [1.178, 7.231, 20.106], [6.495, 7.665, 22.235], [3.959, 7.634, 20.128], [7.486, 9.406, 19.224], [1.834, 5.944, 17.713], [5.559, 2.743, 18.174], [2.654, 2.411, 21.761], [0.222, 7.742, 18.369], [5.377, 2.415, 21.948], [2.85, 6.085, 19.632], [3.898, 4.312, 19.453], [3.176, 9.22, 19.962], [6.673, 8.522, 17.555], [10.363, 4.939, 16.005], [3.802, 0.36, 19.301], [9.346, 9.047, 18.878], [3.492, 6.906, 16.258], [4.458, 0.603, 16.468], [6.49, 0.694, 12.352], [6.306, 0.432, 16.064], [6.743, 6.304, 14.124], [0.326, 2.866, 17.66], [7.032, 2.232, 11.288], [6.589, 9.446, 15.089], [7.213, 4.702, 14.834], [2.966, 3.805, 12.436], [8.288, 3.146, 16.946], [5.105, 4.659, 18.033], [4.551, 2.465, 16.593], [3.336, 8.746, 16.463], [6.711, 3.151, 14.028], [5.433, 7.113, 15.388]]}, "structure_after_r2SCAN": {"cell_angstrom": [10.5, 10.5, 29.0], "elements": "O O O O O O O O Si O Si O O O Si O Si O O Si O Si O O Si Si Si O O O Si O O O Si O Si O O O Si O O O O O O O O Si Si Si Si O Si O O O O Si O O Si O Si O Si O O O Si Si Hf O O Hf Hf O O O O Hf O O O O O Hf O Hf O O O O Hf O O Hf O Hf O Hf O O O O O O Hf O O O O Hf Hf Hf O Hf O O Hf O O O Hf O Hf O O O Hf Hf O O Hf O Hf O O O Hf O Hf O Ga O O O O Te O O Ga Ga O Te O O O O Ga Ga O Ga O", "tags": "001010101101101100101000000111100101010101101000101000101111001110101011212122221212212111121121211212122211222212112122112122122122112111121211111111111111111111111", "positions_angstrom": [[5.346, 7.885, 5.55], [6.791, 5.822, 5.951], [9.134, 9.412, 9.593], [0.037, 2.566, 6.766], [5.201, 8.92, 12.075], [3.437, 4.273, 8.185], [6.744, 6.301, 12.244], [1.665, 0.792, 5.798], [3.73, 8.882, 11.328], [0.121, 10.39, 11.551], [1.586, 2.216, 6.56], [7.223, 4.984, 9.929], [10.466, 7.832, 11.324], [2.336, 8.826, 7.297], [7.988, 0.045, 9.435], [1.553, 3.4, 9.777], [7.77, 0.373, 6.399], [4.191, 5.452, 5.927], [4.764, 5.234, 10.858], [1.474, 7.513, 7.773], [5.47, 3.258, 12.414], [8.383, 5.905, 6.22], [7.542, 0.557, 7.995], [5.347, 9.317, 7.747], [9.937, 8.491, 6.01], [5.214, 8.133, 8.862], [2.143, 9.734, 5.936], [0.366, 3.502, 12.153], [6.6, 9.982, 10.098], [3.992, 8.669, 9.749], [1.509, 0.027, 12.419], [5.153, 6.782, 7.946], [8.458, 3.424, 8.086], [1.625, 3.449, 14.63], [2.932, 2.97, 9.0], [2.856, 10.219, 11.545], [5.375, 6.476, 6.349], [0.695, 0.429, 16.359], [8.534, 5.994, 7.846], [2.706, 7.69, 11.756], [9.028, 3.075, 6.588], [8.154, 9.121, 12.006], [9.786, 4.71, 9.934], [8.937, 9.77, 6.1], [1.337, 5.616, 11.219], [9.098, 7.178, 5.474], [3.725, 9.862, 5.495], [1.899, 6.135, 6.994], [8.503, 1.262, 10.386], [8.52, 4.809, 8.956], [6.61, 9.684, 11.728], [2.922, 4.879, 6.754], [5.168, 9.394, 6.118], [10.449, 7.977, 7.465], [6.465, 8.188, 15.794], [0.84, 8.941, 5.232], [6.223, 7.434, 9.978], [1.76, 1.506, 12.95], [1.294, 9.53, 13.655], [1.653, 3.099, 13.083], [6.382, 10.398, 5.685], [2.355, 1.893, 7.947], [1.403, 7.164, 10.927], [4.034, 2.746, 10.185], [9.597, 9.19, 11.157], [8.192, 1.866, 5.891], [4.26, 3.797, 11.47], [2.261, 3.598, 5.963], [1.636, 7.345, 9.343], [8.988, 4.465, 5.736], [0.608, 4.267, 10.753], [6.224, 5.999, 10.759], [3.682, 2.461, 23.078], [8.884, 0.352, 15.129], [2.393, 4.214, 23.448], [9.1, 1.486, 16.775], [1.016, 4.213, 21.979], [-0.106, 9.463, 21.682], [7.674, 5.956, 21.488], [7.668, 9.458, 21.487], [3.765, 4.284, 16.256], [3.678, 9.461, 23.079], [9.053, 6.308, 18.028], [5.147, 5.962, 21.681], [4.832, 7.711, 23.5], [4.183, 6.543, 17.648], [2.42, 9.461, 21.496], [8.385, 5.186, 16.347], [6.295, 4.234, 19.891], [2.95, 2.409, 19.45], [6.65, 5.392, 17.592], [7.638, 7.71, 23.44], [1.652, 9.222, 18.386], [1.186, 1.272, 19.779], [1.015, 7.714, 21.98], [6.782, 7.667, 19.813], [2.387, 0.711, 23.45], [-0.233, 2.752, 19.417], [0.024, 8.086, 16.16], [3.684, 5.961, 23.076], [8.897, 1.39, 18.829], [6.267, 4.213, 21.974], [7.182, 0.692, 17.302], [10.079, 7.714, 23.504], [4.834, 4.212, 23.501], [2.39, 7.714, 23.452], [8.012, 2.826, 12.68], [2.567, 2.292, 17.437], [8.927, 9.461, 23.071], [2.424, 5.965, 21.495], [-0.104, 2.464, 21.682], [5.143, 9.464, 21.684], [1.266, 4.072, 19.826], [8.929, 2.462, 23.072], [2.523, 0.104, 17.196], [1.376, 4.116, 16.478], [4.83, 0.713, 23.503], [7.07, 2.46, 19.013], [7.637, 0.714, 23.436], [10.077, 0.712, 23.5], [7.582, 5.792, 19.376], [5.797, 2.141, 15.074], [7.64, 4.215, 23.449], [8.691, 3.98, 19.402], [6.26, 0.713, 21.971], [7.67, 2.47, 21.488], [-0.07, 9.654, 15.086], [-0.101, 5.964, 21.687], [10.081, 4.211, 23.502], [6.437, 0.717, 19.85], [1.013, 0.713, 21.978], [8.928, 5.96, 23.074], [7.713, 7.196, 15.295], [0.968, 7.27, 19.845], [6.263, 7.713, 21.97], [3.753, 7.714, 19.879], [7.257, 9.476, 18.984], [1.691, 6.042, 17.443], [5.344, 2.794, 17.921], [2.422, 2.459, 21.496], [0.004, 7.825, 18.137], [5.144, 2.464, 21.683], [2.67, 6.166, 19.396], [3.673, 4.37, 19.209], [2.975, 9.303, 19.717], [6.42, 8.612, 17.321], [10.232, 4.968, 15.791], [3.58, 0.44, 19.052], [9.116, 9.114, 18.611], [3.254, 6.932, 16.067], [4.226, 0.644, 16.21], [6.469, 0.707, 12.314], [6.073, 0.447, 15.841], [6.58, 6.348, 14.007], [0.104, 2.875, 17.436], [7.018, 2.214, 11.24], [6.375, 9.481, 14.832], [7.106, 4.758, 14.676], [2.954, 3.825, 12.39], [8.107, 3.187, 16.657], [4.927, 4.708, 17.817], [4.333, 2.512, 16.344], [3.13, 8.767, 16.28], [6.695, 3.17, 13.954], [5.258, 7.146, 15.159]]}, "run_times": ["melt and quench of 2 cells with the learned potential PET-MAD, 64 runs (165 atoms): 2,039 to 6,008 s each on 4 vCPUs (AMD EPYC, Intel Xeon).", "r²SCAN relaxation, 128 runs (165 atoms): 120 to 684 s each on 16 vCPUs (AMD EPYC, Intel Xeon).", "HSE06 single point, 4 runs (165 atoms): 611 to 783 s each on 16 vCPUs (AMD EPYC)."]}